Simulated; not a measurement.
{"formula": "NaCd2MnBr8", "space_group": "P2/m", "property": "relaxed structure and formation energy", "method": {"name": "r²SCAN+U+rVV10 (U = 1.7 eV on Mn)", "program": "dft", "known_error": "On oxides and halides with a U in our tests, it missed measured formation enthalpies by 0.03 eV per atom and volumes by 2% on average. Its competing phases and elements may have used any of our builds. Put on one zero, their energies agreed within 0.13 meV per atom in nine of ten, but about one magnetic run in fifty ended in another state."}, "notes": ["A learned potential took the relaxation's first steps, and DFT finished it. No distortion of lower symmetry was looked for, except any that an order of spins or orbitals brings, so the crystal may be unstable against one.", "The hull is built from a list of measured and predicted phases of these elements, in the same method. Most of those were relaxed by a learned potential and then loosely by DFT, which in a few left the potential's cell as it was.", "The energies of the metals with a U, and of O₂, F₂ and Cl₂, each have a shift that is fitted to measured formation enthalpies.", "A label such as Br1 counts that element's sites, in the structure's order.", "The formation energy is relative to bcc Na, hcp Cd, Mn's fitted energy and solid Br₂.", "Our list of phases has no other structure of this formula, so none was compared.", "Its gap is called direct or indirect in the zone of the magnetic cell, which is twice as large as the crystal's primitive cell and folds its bands.", "In our tests on five chlorides and bromides, the gap in r²SCAN with a U was up to 1.5 eV too narrow.", "r²SCAN+U+rVV10 can choose the wrong magnetic order, or give one to a crystal that really has none."], "caution": "Some of these results are doubtful; see the notes after them.", "structure": {"cell": {"a": 6.239, "b": 7.959, "c": 6.826, "beta": 91.39}, "sites": [["Na", "1a", 0, 0, 0], ["Cd", "2l", 0.5, 0.2551, 0.5], ["Mn", "1b", 0, 0.5, 0], ["Br", "2m", 0.2722, 0, 0.6574], ["Br", "2n", 0.2493, 0.5, 0.6544], ["Br", "4o", 0.2374, 0.2786, 0.1431]], "relaxed_in": "r²SCAN+U+rVV10 (U = 1.7 eV on Mn)", "before_relaxation": {"source": "a calculated one from the Alexandria database", "space_group": "P2/m", "cell": {"a": 6.476, "b": 8.07, "c": 7.046, "beta": 91.1}, "sites": [["Na", "1a", 0, 0, 0], ["Cd", "2l", 0.5, 0.2555, 0.5], ["Mn", "1b", 0, 0.5, 0], ["Br", "2m", 0.2838, 0, 0.659], ["Br", "2n", 0.2614, 0.5, 0.655], ["Br", "4o", 0.2206, 0.2855, 0.1429]]}}, "values": {"formation_energy_eV_per_atom": -1.063, "energy_above_hull_meV_per_atom": 76, "band_gap_eV": 0.61, "gap_is_direct": false, "least_direct_gap_eV": 0.63, "density_g_per_cm3": 4.62, "volume_Å3_per_atom": 28.24, "magnetic_order": "antiferromagnetic", "kind_of_order_is_decided_in_this_method": true, "net_moment_μB_per_formula_unit": 0.0, "dimensions_of_bonding": 3, "is_polar": false, "nearest_neighbours_Å": {"Mn–Br": 2.49, "Cd–Br": 2.71, "Na–Br": 2.83}, "neighbours": {"Na": "6 Br (4 at 2.83 and 2 at 2.92 Å) [NaBr₆ octahedron, angles 77 to 103°]", "Cd": "6 Br (2 at 2.71, 2 at 2.73 and 2 at 2.91 Å) [CdBr₆ octahedron, angles 83 to 95°]", "Mn": "6 Br (4 at 2.49 and 2 at 2.86 Å) [MnBr₆ octahedron, uneven bonds]", "Br1": "2 Cd at 2.71 Å and 1 Na at 2.92 Å", "Br2": "2 Cd at 2.73 Å and 1 Mn at 2.86 Å", "Br3": "1 Mn at 2.49 Å, 1 Na at 2.83 Å and 1 Cd at 2.91 Å"}, "shortest_distances_of_other_pairs_Å": {"Cd–Cd": 3.9, "Na–Mn": 3.98}, "lowest_mixture_of_other_formulas": [{"formula": "CdBr2", "space_group": "P6_3mc", "share_of_atoms": 0.5, "formation_energy_eV_per_atom": -1.048, "structure_is_from": "the Materials Project"}, {"formula": "MnBr2", "space_group": "P-3m1", "share_of_atoms": 0.25, "formation_energy_eV_per_atom": -1.259, "structure_is_from": "the Materials Project"}, {"formula": "NaBr", "space_group": "Fm-3m", "share_of_atoms": 0.167, "formation_energy_eV_per_atom": -1.8, "structure_is_from": "the Materials Project"}, {"formula": "Br2", "share_of_atoms": 0.083}], "energy_above_that_mixture_meV_per_atom": 76}, "notes_on_the_results": {"notes": ["Through its 6 Br, Na shares edges with 2 Mn, and corners with 8 Cd. Through its 6 Br, Cd shares edges with 2 Cd, and corners with 4 Na and 4 Mn. Through its 6 Br, Mn shares edges with 2 Na, and corners with 8 Cd.", "Occupations of the d shells' natural orbitals, out of 1 for each spin, with U = 1.7 eV on Mn: Mn, majority 1.00 × 3, 0.99, 0.73 and minority 0.22, 0.11, 0.06, 0.05 × 2.", "The electrons with a U may settle in several states, and this is the lowest that a search found in this cell."]}, "run_times": {"relaxation_and_ground_state": ["The learned potential PET-OMat, first guess at the structure, which DFT may not use (12 atoms): 7 s on 4 vCPUs (AMD EPYC).", "r²SCAN+U+rVV10 single point, 6 runs (spin-polarised): from 9 s to 11 s (both of those: 12 atoms, 36 k-points) on 4 vCPUs (AMD EPYC), summing to 57 s.", "r²SCAN+U+rVV10 single point, 11 runs (spin-polarised): from 5 s (24 atoms, 16 k-points, light settings) to 27 s (24 atoms, 60 k-points) on 16 vCPUs, summing to 1.9 min.", "r²SCAN+U+rVV10 search for the lowest filling of the orbitals, 2 runs (spin-polarised, light settings): 14 s (12 atoms, 8 k-points) and 16 s (24 atoms, 4 k-points) on 4 vCPUs (AMD EPYC).", "r²SCAN+U+rVV10 relaxation, 2 runs (12 atoms, spin-polarised): 15 s (60 k-points, 2 steps) and 16 s (36 k-points, 8 steps) on 16 vCPUs.", "r²SCAN+U+rVV10 single point with band energies, 3 runs (24 atoms, 60 k-points, spin-polarised): from 15 s (bands at 15 k-points) to 46 s (bands at 94 k-points) on 16 vCPUs, summing to 82 s.", "Together these used 67 vCPU-minutes."]}}